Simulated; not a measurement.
{"formula": "EuF2", "space_group": "Fm-3m", "property": "the optical frequencies, with the atoms that move in each", "method": {"name": "lattice dynamics at Γ, starting from the crystal as relaxed in vdW-DF2", "program": "VASP 6.6.1", "run_in": "vdW-DF2", "as_run": ["VASP calculated the vibrations at Γ from displacements in vdW-DF2, for the relaxed crystal, in its magnetic order."], "in_general": "The harmonic frequencies at the zone centre of the primitive cell are calculated in the ground state's own method and magnetic order, for a metal or an insulator. They leave out the longitudinal shift, anharmonicity and the rest of the zone, so they can't show that a crystal is stable. Against 15 or more crystals' measurements, r²SCAN's and HSE06's highest frequency was typically 2 or 3% off, more if soft. Our DFT code gives the force constants, or VASP the forces on displaced atoms, from which our own scripts take them. The scripts impose the crystal's symmetry and the acoustic sum rule, and find the modes.", "caveats": ["The ground state's runs didn't search the filling of the open d or f shell, so a state of lower energy, perhaps with a gap, may have been missed."]}, "notes": ["VASP calculated the vibrations at Γ from displacements in vdW-DF2, for the relaxed crystal, in its magnetic order."], "values": {"lowest_optical_vibration_at_Γ_in_cm⁻¹": 169, "highest_vibration_at_Γ_without_the_longitudinal_shift_in_cm⁻¹": 268}, "structure": {"cell": {"a": 5.949}, "sites": [["Eu", "4a", 0, 0, 0], ["F", "8c", 0.25, 0.25, 0.25]], "relaxed_in": "vdW-DF2", "starting_structure": "a measured one from the Crystallography Open Database"}, "notes_on_the_results": {"notes": ["Optical vibrations at Γ in cm⁻¹, each with the element that has the largest share of its kinetic energy: 169 (×3, 80% F), 268 (×3, 100% F).", "Each element's frequency in cm⁻¹, if one of its atoms moved in every primitive cell, all in step, with the other atoms held, as a root mean square over sites and directions: Eu 75 and F 217. The root mean square of all the frequencies at Γ, with the three acoustic ones as zero, is 183 cm⁻¹."]}, "run_times": {"this_calculation": ["VASP, vdW-DF2 forces in one displaced cell for Γ phonons, 2 runs (3 atoms, 16×16×16 k-mesh, spin-polarised): 3.6 to 7.0 min each on 16 vCPUs (AMD EPYC)."]}}